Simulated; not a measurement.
{"formula": "Y2Ge2O7", "space_group": "P-1", "property": "relaxed structure and formation energy", "method": {"name": "r²SCAN", "program": "dft", "known_error": "On oxides and halides in our tests, it missed measured formation enthalpies by 0.07 eV per atom and volumes by 1% on average. Its competing phases and elements may have used any of our builds. Put on one zero, their energies agreed within 0.13 meV per atom in nine of ten, but about one magnetic run in fifty ended in another state."}, "notes": ["A learned potential took the relaxation's first steps, and DFT finished it. No distortion of lower symmetry was looked for, except any that an order of spins or orbitals brings, so the crystal may be unstable against one.", "The hull is built from a list of measured and predicted phases of these elements, in the same method. Most of those were relaxed by a learned potential and then loosely by DFT, which in a few left the potential's cell as it was.", "In our tests the cohesive energies of 22 transition metals missed by 0.4 eV per atom on average, and a compound carries its elements' errors in proportion.", "A label such as Y1 counts that element's sites, in the structure's order.", "The formation energy is relative to hcp Y (ferromagnetic in r²SCAN, unlike the real metal; the moments lower that metal by about 40 meV per Y atom), diamond Ge and O₂ molecules.", "The gap in r²SCAN is typically 20 to 30% too narrow, by our tests."], "values": {"formation_energy_eV_per_atom": -2.823, "energy_above_hull_meV_per_atom": 31, "cohesive_energy_eV_per_atom": 6.08, "band_gap_eV": 4.28, "gap_is_direct": false, "least_direct_gap_eV": 4.44, "density_g_per_cm3": 5.15, "volume_Å3_per_atom": 12.75, "magnetic_order": "none", "dimensions_of_bonding": 3, "is_polar": false, "nearest_neighbours_Å": {"Ge–O": 1.72, "Y–O": 2.22}, "neighbours": {"Y1": "7 O at 2.25 to 2.40 Å [1 more O at 3.08 Å]", "Y2 and Y3": "8 O at 2.25 to 2.64 Å [more O from 3.36 Å]", "Y4": "7 O (6 at 2.22 to 2.40 and 1 at 2.81 Å) [2 more O at 3.27 to 3.31 Å]", "Ge1, Ge2, Ge3 and Ge4": "4 O at 1.72 to 1.87 Å [GeO₄ tetrahedron, angles 95 to 125°]", "O1, O2, O3 and O8": "1 Ge at 1.75 to 1.78 Å and 3 Y at 2.25 to 2.64 Å", "O4, O5, O6, O10 and O11": "1 Ge at 1.72 to 1.73 Å and 2 Y at 2.22 to 2.39 Å", "O7 and O14": "1 Ge at 1.73 to 1.76 Å and 2 Y at 2.30 to 2.57 Å", "O9": "2 Ge at 1.77 and 1.78 Å (125° apart)", "O12": "2 Ge at 1.77 and 1.87 Å (110° apart) and 1 Y at 2.40 Å", "O13": "1 Ge at 1.75 Å and 3 Y (1 at 2.27, 1 at 2.30 and 1 at 2.81 Å)"}, "shortest_distances_of_other_pairs_Å": {"Ge–Ge": 2.98, "Y–Ge": 3.13, "Y–Y": 3.58}, "lowest_mixture_of_other_formulas": [{"formula": "Y2GeO5", "space_group": "C2/c", "share_of_atoms": 0.727, "formation_energy_eV_per_atom": -3.176, "structure_is_from": "the Materials Project"}, {"formula": "GeO2", "space_group": "P4_2/mnm", "share_of_atoms": 0.273, "formation_energy_eV_per_atom": -1.818, "structure_is_from": "the Materials Project"}], "energy_above_that_mixture_meV_per_atom": -17}, "measured": ["Measured on Y2Ge2O7 (P43212): volume 13.01 Å³/atom (295 K, diffraction).", "Measured on Y2Ge2O7 (P41212): volume 13.02 Å³/atom (diffraction)."], "structure": {"cell": {"a": 6.774, "b": 6.773, "c": 12.308, "alpha": 96.08, "beta": 91.44, "gamma": 91.88}, "sites": [["Y", "2i", 0.0409, 0.3348, 0.1138], ["Y", "2i", 0.1131, 0.1095, 0.3615], ["Y", "2i", 0.3101, 0.8354, 0.1161], ["Y", "2i", 0.3871, 0.1778, 0.6344], ["Ge", "2i", 0.1284, 0.6348, 0.3775], ["Ge", "2i", 0.1664, 0.1389, 0.8856], ["Ge", "2i", 0.3849, 0.7032, 0.5964], ["Ge", "2i", 0.4908, 0.6546, 0.8283], ["O", "2i", 0.0011, 0.3336, 0.9191], ["O", "2i", 0.0053, 0.0275, 0.1873], ["O", "2i", 0.0548, 0.2068, 0.571], ["O", "2i", 0.0543, 0.4142, 0.3019], ["O", "2i", 0.2217, 0.889, 0.6289], ["O", "2i", 0.2335, 0.0889, 0.0165], ["O", "2i", 0.2954, 0.7095, 0.9131], ["O", "2i", 0.2775, 0.8039, 0.3125], ["O", "2i", 0.2859, 0.5527, 0.4802], ["O", "2i", 0.3362, 0.4977, 0.1218], ["O", "2i", 0.3715, 0.2026, 0.8153], ["O", "2i", 0.4046, 0.528, 0.6926], ["O", "2i", 0.4157, 0.1604, 0.4503], ["O", "2i", 0.3889, 0.1436, 0.2242]], "relaxed_in": "r²SCAN", "before_relaxation": {"source": "a calculated one from the Materials Project", "space_group": "P-1", "cell": {"a": 6.847, "b": 6.869, "c": 12.406, "alpha": 93.85, "beta": 92.97, "gamma": 92.62}, "sites": [["Y", "2i", 0.0456, 0.3319, 0.1126], ["Y", "2i", 0.111, 0.0808, 0.3564], ["Y", "2i", 0.3147, 0.8316, 0.1189], ["Y", "2i", 0.3663, 0.23, 0.6307], ["Ge", "2i", 0.1447, 0.6142, 0.3777], ["Ge", "2i", 0.1685, 0.147, 0.8864], ["Ge", "2i", 0.3899, 0.7351, 0.6027], ["Ge", "2i", 0.486, 0.6677, 0.8362], ["O", "2i", 0.001, 0.3363, 0.9176], ["O", "2i", 0.0081, 0.0203, 0.1833], ["O", "2i", 0.0386, 0.225, 0.5823], ["O", "2i", 0.0704, 0.3958, 0.3033], ["O", "2i", 0.2251, 0.919, 0.6225], ["O", "2i", 0.2446, 0.0965, 0.0182], ["O", "2i", 0.2915, 0.7168, 0.9185], ["O", "2i", 0.2936, 0.7868, 0.3113], ["O", "2i", 0.2957, 0.5596, 0.493], ["O", "2i", 0.3411, 0.4922, 0.1174], ["O", "2i", 0.3664, 0.2113, 0.8123], ["O", "2i", 0.3909, 0.5539, 0.7006], ["O", "2i", 0.3974, 0.1635, 0.451], ["O", "2i", 0.3994, 0.1312, 0.2233]]}}, "notes_on_the_results": {"notes": ["Through its 7 to 8 O, each Y shares a face with 0 to 1 Y, edges with 4 to 5 Y and 1 Ge, and corners with 5 to 6 Ge. Through its 4 O, each Ge shares edges with 0 to 2 Y, and corners with 4 to 7 Y and 0 to 2 Ge (Ge–O–Ge 110 to 125°).", "The crystal lies 31 meV per atom above another structure of this formula, one from the Materials Project in space group Fd-3m. That structure has a formation energy of −2.854 eV per atom and 11.1 Å³ per atom, and is listed with 22 atoms in its primitive cell. On its own mesh of k-points, that structure's gap is 4.1 eV in r²SCAN.", "Another structure of this formula, a measured one (COD 2016209) in space group P4_32_12, lies 23 meV per atom below the crystal.", "No moments survive from a start with parallel spins.", "The band gap is indirect, from the zone-boundary point k = (0, 0.5, −0.5) to Γ. The least direct gap lies at Γ. Here k is in the reciprocal axes of the conventional cell."]}, "run_times": {"relaxation_and_ground_state": ["The learned potential PET-MAD, first guess at the structure, which DFT may not use (44 atoms): 21 s on 4 vCPUs (AMD EPYC).", "r²SCAN single point, 2 runs (44 atoms): 16 s (18 k-points, spin-polarised) and 22 s (80 k-points) on 16 vCPUs (AMD EPYC).", "r²SCAN relaxation (44 atoms, 18 k-points, 9 steps): 25 s on 16 vCPUs (AMD EPYC).", "r²SCAN single point with band energies, 2 runs (44 atoms, 18 k-points): 18 s (bands at 29 k-points) and 39 s (bands at 104 k-points) on 16 vCPUs (AMD EPYC).", "Together these used 33 vCPU-minutes."]}}